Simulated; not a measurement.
{"formula": "AlGeSe3", "space_group": "P-31m", "property": "Bader charges", "method": {"name": "r²SCAN+rVV10, with Bader's analysis of the density", "program": "our DFT code", "known_error": "In our tests on over 100 crystals, our DFT code's and VASP's mean charges of an element differed by 0.01 e in the median, and by about 0.3 e at most, in perchlorates, where our DFT code's match a calculation with all the electrons."}, "notes": ["A Bader charge is not an oxidation state: in a salt it's usually smaller, and in an alloy it also counts how the atoms share the space.", "Our own script averages the atoms' charges, and gives any maximum of the density on a bond between two like atoms of a non-metal or metalloid to those atoms.", "The remaining notes are on the crystal's structure and ground state.", "The gap in r²SCAN+rVV10 is typically 20 to 30% too narrow, by our tests."], "structure": {"cell": {"a": 6.364, "c": 6.694}, "sites": [["Al", "2c", "1/3", "2/3", 0], ["Ge", "2e", 0, 0, 0.174], ["Se", "6k", 0.3641, 0, 0.2441]], "relaxed_in": "r²SCAN+rVV10", "starting_structure": "a calculated one, made by putting other elements into a structure from the Materials Project or the Crystallography Open Database and relaxing it with the learned potential PET-OMat"}, "values": {"mean_charges_e": {"Al": 2.17, "Ge": 0.75, "Se": -0.97}, "mean_basin_volumes_Å3": {"Al": 6.1, "Ge": 16.3, "Se": 31.7}}, "ground_state": {"method": "r²SCAN+rVV10", "program": "our DFT code", "energy_above_hull_meV_per_atom": 12, "magnetic_order": "none"}, "run_times": {"this_property": ["Our DFT code, r²SCAN+rVV10 single point with Bader charges (10 atoms, 192 k-points): 30 s on 4 vCPUs (AMD EPYC)."]}}